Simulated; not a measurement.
{"formula": "La2Zr2O7", "space_group": "Cmc2_1", "property": "phonon spectrum", "method": {"name": "harmonic phonons by finite displacements in r²SCAN", "program": "Our DFT code for the forces and phonopy 4.13 for the interpolation, with our own scripts for the force constants and sums", "known_error": "In our tests of r²SCAN, 11 of 136 crystals with a measured structure had an imaginary mode, and in 7 crystals whose lowest mode was at 20i to 73i cm⁻¹, VASP's lay within 9 cm⁻¹ of it."}, "notes": ["The force constants are from frozen waves at 12 distinct wavevectors, on a superlattice that is at least 11 Å across.", "The LO–TO splitting is from Born charges and ε∞ found by perturbation theory in our DFT code with r²SCAN.", "The optical frequencies at Γ are without the shift of the longitudinal modes.", "The zone's boundary is listed only where a wave doubles the cell.", "The dispersion's lines are in the reciprocal axes of the conventional cell, and run from Γ up to the wave that doubles the primitive cell. A point with * is interpolated, which is least sure for the lowest branches, and can make a real mode imaginary. At ζ = 0 the longitudinal modes have their shift for that direction.", "A negative frequency is an imaginary one.", "Wavevectors q are in the reciprocal axes of the conventional cell. After ≡ comes the shortest equivalent one.", "The remaining notes are on the crystal's structure and ground state.", "The gap in r²SCAN is typically 20 to 30% too narrow, by our tests."], "caution": "Some of these results are doubtful; see the notes after them.", "values": {"has_imaginary_modes": true, "most_imaginary_frequency_cm-1": -102, "most_imaginary_at": "q = (1/2, 1/2, 0)", "highest_frequency_cm-1": 808, "optical_frequencies_at_gamma_cm-1": [32, 57, 66, 81, 87, 97, 100, 106, 108, 111, 112, 116, 121, 133, 144, 154, 162, 170, 177, 198, 201, 203, 210, 215, 219, 231, 244, 252, 260, 260, 264, 268, 270, 276, 290, 299, 304, 309, 328, 335, 341, 348, 350, 353, 371, 405, 428, 442, 449, 458, 489, 541, 542, 542, 551, 556, 573, 574, 579, 632, 664, 755, 763], "highest_longitudinal_frequency_at_gamma_cm-1": 771, "frequencies_at_zone_boundary_cm-1": {"q = (1/2, 1/2, 0)": [-102, -101, 75, 79, 90, 91, 100, 103, 103, 108, 112, 116, 121, 130, 132, 133, 147, 164, 177, 179, 193, 209, 213, 224, 229, 234, 238, 251, 255, 267, 274, 274, 281, 283, 290, 294, 294, 302, 305, 325, 335, 341, 343, 366, 375, 399, 405, 406, 451, 451, 464, 476, 480, 489, 505, 519, 530, 534, 563, 565, 591, 592, 764, 774, 804, 808], "q = (1/2, 1/2, 1/2)": [-97, -97, 59, 59, 82, 82, 92, 92, 102, 102, 109, 109, 124, 124, 153, 153, 169, 169, 184, 184, 191, 191, 214, 214, 231, 231, 246, 246, 261, 261, 273, 273, 290, 290, 303, 303, 314, 314, 347, 347, 361, 361, 375, 375, 382, 382, 388, 388, 450, 450, 473, 473, 489, 489, 497, 497, 504, 504, 583, 583, 590, 590, 782, 782, 794, 794], "q = (1, 0, 0) ≡ (0, 1, 0)": [16, 23, 39, 43, 54, 63, 70, 88, 96, 96, 106, 108, 110, 113, 119, 124, 135, 145, 153, 164, 180, 181, 199, 201, 201, 210, 221, 221, 229, 246, 258, 259, 261, 264, 270, 273, 275, 282, 308, 312, 334, 338, 339, 341, 348, 362, 367, 402, 421, 428, 434, 464, 469, 529, 541, 542, 543, 556, 571, 574, 579, 632, 642, 678, 763, 771], "q = (0, 0, 1/2)": [63, 63, 80, 80, 80, 80, 89, 89, 99, 99, 109, 109, 109, 109, 141, 141, 144, 144, 166, 166, 191, 191, 200, 200, 206, 206, 216, 216, 250, 250, 254, 254, 278, 278, 281, 281, 306, 306, 315, 315, 322, 322, 332, 332, 349, 349, 367, 367, 412, 412, 458, 458, 488, 488, 524, 524, 543, 543, 568, 568, 584, 584, 716, 716, 732, 732], "q = (1, 0, 1/2) ≡ (0, 1, 1/2)": [65, 65, 77, 77, 78, 78, 92, 92, 96, 96, 109, 109, 114, 114, 141, 141, 143, 143, 163, 163, 191, 191, 200, 200, 207, 207, 215, 215, 252, 252, 254, 254, 278, 278, 279, 279, 306, 306, 315, 315, 322, 322, 336, 336, 349, 349, 365, 365, 413, 413, 456, 456, 490, 490, 523, 523, 543, 543, 568, 568, 584, 584, 717, 717, 731, 731]}, "dispersion_cm-1": {"(ζ, 0, 0)": {"ζ = 0": [0, 0, 0, 32, 57, 66, 81, 87, 97, 100, 106, 108, 111, 116, 121, 131, 133, 151, 154, 162, 170, 177, 198, 201, 206, 210, 215, 219, 231, 244, 252, 260, 264, 268, 270, 274, 290, 299, 302, 304, 328, 335, 341, 348, 350, 353, 371, 405, 428, 435, 442, 449, 458, 489, 541, 542, 551, 556, 562, 573, 574, 632, 664, 731, 755, 763], "ζ = 1/2*": [-102, -101, 74, 79, 89, 94, 98, 103, 103, 108, 111, 116, 122, 127, 133, 133, 147, 169, 170, 183, 191, 211, 214, 225, 228, 230, 240, 250, 259, 268, 270, 278, 278, 283, 289, 292, 298, 303, 304, 325, 335, 341, 343, 366, 374, 399, 405, 406, 451, 452, 464, 476, 479, 490, 505, 519, 529, 535, 563, 565, 591, 592, 764, 774, 804, 808], "ζ = 1": [16, 23, 39, 43, 54, 63, 70, 88, 96, 96, 106, 108, 110, 113, 119, 124, 135, 145, 153, 164, 180, 181, 199, 201, 201, 210, 221, 221, 229, 246, 258, 259, 261, 264, 270, 273, 275, 282, 308, 312, 334, 338, 339, 341, 348, 362, 367, 402, 421, 428, 434, 464, 469, 529, 541, 542, 543, 556, 571, 574, 579, 632, 642, 678, 763, 771]}, "(0, ζ, 0)": {"ζ = 0": [0, 0, 0, 32, 58, 66, 81, 87, 97, 101, 108, 111, 112, 113, 116, 125, 137, 144, 154, 162, 170, 188, 198, 201, 203, 210, 216, 226, 231, 244, 252, 260, 262, 264, 268, 270, 276, 297, 304, 309, 328, 335, 341, 348, 350, 353, 371, 405, 418, 428, 442, 454, 474, 529, 541, 542, 542, 556, 572, 574, 579, 632, 642, 678, 763, 771], "ζ = 1/2*": [10, 21, 22, 38, 57, 59, 83, 85, 97, 98, 107, 109, 111, 113, 118, 125, 136, 144, 154, 163, 174, 185, 198, 201, 203, 210, 218, 224, 230, 245, 254, 260, 261, 264, 268, 271, 276, 289, 308, 310, 331, 336, 340, 345, 348, 358, 369, 403, 419, 428, 438, 458, 472, 529, 541, 542, 543, 556, 572, 574, 579, 632, 642, 678, 763, 771], "ζ = 1": [16, 23, 39, 43, 54, 63, 70, 88, 96, 96, 106, 108, 110, 113, 119, 124, 135, 145, 153, 164, 180, 181, 199, 201, 201, 210, 221, 221, 229, 246, 258, 259, 261, 264, 270, 273, 275, 282, 308, 312, 334, 338, 339, 341, 348, 362, 367, 402, 421, 428, 434, 464, 469, 529, 541, 542, 543, 556, 571, 574, 579, 632, 642, 678, 763, 771]}, "(0, 0, ζ)": {"ζ = 0": [0, 0, 0, 43, 57, 66, 81, 95, 97, 100, 106, 108, 112, 114, 121, 125, 133, 144, 154, 170, 177, 177, 198, 201, 203, 213, 215, 219, 231, 244, 260, 260, 262, 264, 270, 276, 290, 299, 304, 309, 325, 335, 341, 344, 348, 350, 369, 371, 423, 441, 449, 458, 489, 492, 542, 542, 546, 551, 556, 573, 579, 632, 664, 701, 755, 763], "ζ = 1/4*": [33, 52, 58, 71, 75, 77, 85, 93, 97, 98, 106, 108, 109, 112, 126, 135, 141, 149, 150, 162, 187, 192, 198, 202, 203, 210, 215, 220, 246, 251, 258, 258, 268, 273, 277, 278, 288, 292, 309, 312, 320, 330, 343, 344, 348, 350, 359, 372, 415, 432, 450, 459, 489, 497, 532, 536, 543, 543, 559, 561, 576, 613, 692, 714, 745, 747], "ζ = 1/2": [63, 63, 80, 80, 80, 80, 89, 89, 99, 99, 109, 109, 109, 109, 141, 141, 144, 144, 166, 166, 191, 191, 200, 200, 206, 206, 216, 216, 250, 250, 254, 254, 278, 278, 281, 281, 306, 306, 315, 315, 322, 322, 332, 332, 349, 349, 367, 367, 412, 412, 458, 458, 488, 488, 524, 524, 543, 543, 568, 568, 584, 584, 716, 716, 732, 732]}}, "density_of_states": {"bin_width_cm-1": 50, "percent_of_modes": [1, 11, 11, 9, 10, 13, 9, 7, 3, 7, 5, 7, 0, 0, 2, 4, 0], "percent_imaginary": 1.8}, "mean_frequency_cm-1": null, "zero_point_energy_meV_per_atom": null, "vibrational_entropy_J_per_K_mol_atoms": null, "isochoric_heat_capacity_J_per_K_mol_atoms": null}, "structure": {"cell": {"a": 4.087, "b": 27.558, "c": 5.79}, "sites": [["La", "4a", 0, 0.0566, 0], ["La", "4a", 0, 0.2161, 0.4416], ["Zr", "4a", 0, 0.3423, 0.4534], ["Zr", "4a", 0, 0.4461, 0.9679], ["O", "4a", 0, 0.0415, 0.4389], ["O", "4a", 0, 0.1483, 0.9399], ["O", "4a", 0, 0.2849, 0.6849], ["O", "4a", 0, 0.2898, 0.195], ["O", "4a", 0, 0.3901, 0.7405], ["O", "4a", 0, 0.4114, 0.2746], ["O", "4a", 0, 0.4861, 0.6374]], "relaxed_in": "r²SCAN", "starting_structure": "a guess, made by putting other elements into another crystal's structure, and relaxing or resizing it with learned potentials"}, "ground_state": {"method": "r²SCAN", "program": "our DFT code", "energy_above_hull_meV_per_atom": 70, "magnetic_order": "none"}, "notes_on_the_results": {"notes": ["There are imaginary modes at 6 of the 12 wavevectors that were calculated. The lowest calculated mode is 102i cm⁻¹ at q = (1/2, 1/2, 0). It has 87% of its kinetic energy on O and 11% on La. O moves furthest. So the crystal would distort at 0 K, unless zero-point motion prevents it. Heat can make such a structure stable, which harmonic phonons can't show.", "The sums over the modes don't count as values, since they need every mode to be real. With every imaginary mode, which is 1.8% of all, taken as a real one of the same size, the sums over the zone give a mean frequency of 309 cm⁻¹, a zero-point energy of 57.5 meV per atom, and at 298 K an entropy of 23.1 and a heat capacity of 20.2 J/(K·mol of atoms). The lowest gap in the spectrum runs from 632 to 642 cm⁻¹.", "The remaining notes are on the crystal's structure and ground state.", "The crystal lies 70 meV per atom above another structure of this formula, a measured one (COD 2002248) in space group Fd-3m."]}, "run_times": {"this_property": ["Our DFT code, r²SCAN single point (22 atoms, 48 k-points): 22 s on 4 vCPUs (AMD EPYC).", "Our DFT code, r²SCAN single point, 327 runs: from 9 s (22 atoms, 48 k-points) to 2.4 min (132 atoms, 8 k-points) on 16 vCPUs, summing to 4.0 h.", "Our DFT code, r²SCAN DFPT permittivity and Born charges with their ground state (22 atoms, 40 k-points, further k-points of its own for the field's response): 18 s on 16 vCPUs (AMD EPYC).", "phonopy, phonon spectrum and thermal properties from given force constants (22 atoms): 10 s on 4 vCPUs (AMD EPYC).", "phonopy, phonon density of states from given force constants (22 atoms): 5 s on 4 vCPUs (AMD EPYC).", "phonopy, phonon dispersion from given force constants (22 atoms): 3 s on 4 vCPUs (AMD EPYC).", "Together these used 65 vCPU-hours."]}}